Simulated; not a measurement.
{"formula": "Mn3Sn", "space_group": "P6_3/mmc", "property": "sound speeds, the Debye temperature, and rough estimates of the thermal conductivity", "method": {"name": "Christoffel's equation for sound, starting from the crystal as relaxed in RPBE", "program": "dft", "run_in": "RPBE", "by_quantity": ["Debye temperature, longitudinal speed of sound, transverse speed of sound: RPBE, from the elastic constants"], "in_general": "The elastic constants, from strained cells in the ground state's own method, give the speeds and the Debye temperature. Cahill's model gives the conductivity of a glass, and Slack's formula a rough one for the crystal, with no scattering calculated and the anharmonicity guessed from Poisson's ratio. In our test on 51 measured crystals, with r²SCAN's elastic constants, Slack's was typically off by a factor of 2.6, either way. The ground state's own program gives the stresses. Our own scripts fit the elastic constants to them, and apply the published formulas.", "caveats": ["Real crystals have a little extra Mn on the Sn sites. This is the ideal Mn₃Sn."]}, "structure": {"cell": {"a": 5.621, "c": 4.53}, "sites": [["Mn", "6h", 0.8435, 0.687, 0.25], ["Sn", "2c", "1/3", "2/3", 0.25]], "relaxed_in": "RPBE", "starting_structure": "a measured one from the Crystallography Open Database"}, "values": {"longitudinal_sound_speed_of_a_polycrystal_in_km/s": 4.37, "shear_sound_speed_of_a_polycrystal_in_km/s": 2.63, "Debye_mean_of_the_sound_speeds_in_km/s": 2.9, "highest_sound_speed_in_any_direction_in_km/s": 4.62, "lowest_sound_speed_in_any_direction_in_km/s": 2.53, "acoustic_impedance_of_a_polycrystal_in_MRayl": 33.2, "Debye_temperature_from_the_elastic_constants_in_K": 346, "least_lattice_thermal_conductivity_at_300_K_by_Cahill's_model_in_W/(m_K)": 0.8, "lattice_thermal_conductivity_at_300_K_by_Slack's_formula_in_W/(m_K)": null}, "notes_on_the_results": {"notes": ["Sound, from the elastic constants by the DFT code's RPBE: in a polycrystal 4.37 km/s lengthwise and 2.63 in shear, from a bulk modulus of 75.0 GPa, a shear modulus of 52.4 GPa and a density of 7.60 g/cm³. Its acoustic impedance is 33.2 MRayl.", "The three waves' speeds in km/s are 4.62, 2.69 and 2.53 along a; 4.08, 2.53 and 2.53 along c. Over all directions they range from 2.53 to 4.62.", "Debye temperature: 346 K, from a mean speed of 2.90 km/s, which is over the single crystal's directions and weights the slowest waves most.", "Cahill's model gives 0.80 W/(m K) at 300 K for the conductivity that its lattice would have as a glass, which is roughly the least that it could have.", "In RPBE it is a metal, whose electrons carry and scatter heat, so Slack's estimate is left out."], "on_the_method": {"caveats": ["Its ground state is ferrimagnetic by opposed spins, unequal in size or number, on sites that are all alike in the starting structure."]}}, "run_times": {"this_calculation": ["RPBE relaxation in a fixed cell for the elastic constants, 7 runs (8 atoms, 2,160 k-points, spin-polarised): from 1.9 min to 12 min (both of those: 4 steps) on 16 vCPUs, summing to 34 min."]}}